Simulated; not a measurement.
{"formula": "Fe5O7", "space_group": "Cm", "property": "phonon spectrum", "method": {"name": "harmonic phonons by finite displacements in r²SCAN+U", "program": "Our DFT code for the forces and phonopy 4.13 for the interpolation, with our own scripts for the force constants and sums", "known_error": "In our tests of r²SCAN, 11 of 136 crystals with a measured structure had an imaginary mode, and in 7 crystals whose lowest mode was at 20i to 73i cm⁻¹, VASP's lay within 9 cm⁻¹ of it."}, "notes": ["The force constants are from frozen waves at 14 distinct wavevectors, on a superlattice that is at least 11 Å across.", "The LO–TO splitting is from Born charges and ε∞ found by perturbation theory in our DFT code with PBEsol+U, on the crystal as relaxed in PBEsol+U, with a U of 3.5 eV on Fe, so the longitudinal modes and the highest frequency are less sure than the rest.", "The optical frequencies at Γ are without the shift of the longitudinal modes.", "The zone's boundary is listed only where a wave doubles the cell.", "The forces are those of its calculated ferrimagnetic order at 0 K.", "The dispersion's lines are in the reciprocal axes of the conventional cell, and run from Γ up to the wave that doubles the primitive cell. A point with * is interpolated, which is least sure for the lowest branches, and can make a real mode imaginary. At ζ = 0 the longitudinal modes have their shift for that direction.", "A negative frequency is an imaginary one.", "Wavevectors q are in the reciprocal axes of the conventional cell.", "The remaining notes are on the crystal's structure and ground state.", "In our tests on oxides, the gap in r²SCAN with a U missed measured ones by 0.5 eV on average, and was about as often too wide as too narrow.", "r²SCAN+U can choose the wrong magnetic order, or give one to a crystal that really has none.", "With a U, an order of the d orbitals can distort a crystal far more than it really does."], "caution": "Some of these results are doubtful; see the notes after them.", "structure": {"cell": {"a": 9.618, "b": 2.882, "c": 8.766, "beta": 105.07}, "sites": [["Fe", "2a", 0, 0, 0], ["Fe", "2a", 0.1067, 0, 0.4027], ["Fe", "2a", 0.217, 0, 0.826], ["Fe", "2a", 0.4116, 0, 0.5965], ["Fe", "2a", 0.8072, 0, 0.222], ["O", "2a", 0.0619, 0, 0.6267], ["O", "2a", 0.1435, 0, 0.1956], ["O", "2a", 0.369, 0, 0.0423], ["O", "2a", 0.4572, 0, 0.3697], ["O", "2a", 0.6068, 0, 0.9084], ["O", "2a", 0.7631, 0, 0.4692], ["O", "2a", 0.844, 0, 0.7706]], "relaxed_in": "r²SCAN+U (U = 2.5 eV on Fe)", "starting_structure": "a calculated one from the Materials Project"}, "values": {"has_imaginary_modes": true, "most_imaginary_frequency_cm-1": -36, "most_imaginary_at": "q = (0, 0, 1/2)", "highest_frequency_cm-1": 683, "optical_frequencies_at_gamma_cm-1": [12, 113, 137, 141, 144, 151, 161, 208, 230, 242, 257, 262, 278, 279, 325, 329, 341, 346, 349, 351, 358, 382, 386, 405, 421, 444, 464, 506, 519, 544, 584, 611, 661], "highest_longitudinal_frequency_at_gamma_cm-1": 675, "frequencies_at_zone_boundary_cm-1": {"q = (0, 0, 1/2)": [-36, 41, 75, 84, 112, 127, 140, 144, 145, 165, 206, 229, 241, 258, 280, 281, 299, 315, 332, 332, 349, 354, 358, 377, 391, 405, 421, 452, 462, 485, 498, 532, 578, 590, 614, 683], "q = (1, 0, 0)": [47, 90, 116, 120, 121, 127, 133, 145, 151, 154, 224, 241, 245, 253, 266, 282, 285, 307, 317, 319, 329, 334, 361, 365, 374, 409, 428, 443, 466, 496, 509, 541, 562, 594, 630, 664], "q = (1, 0, 1/2)": [53, 96, 110, 111, 127, 132, 138, 144, 147, 150, 221, 243, 244, 249, 273, 281, 290, 303, 314, 330, 332, 332, 342, 365, 386, 417, 426, 431, 477, 487, 498, 547, 570, 601, 620, 665], "q = (1/2, 1/2, 0)": [103, 113, 137, 156, 164, 184, 189, 194, 210, 220, 246, 275, 279, 297, 303, 325, 336, 346, 367, 378, 384, 392, 400, 421, 431, 449, 466, 468, 485, 492, 514, 525, 532, 579, 585, 635], "q = (1/2, 1/2, 1/2)": [108, 111, 132, 152, 159, 188, 192, 196, 208, 224, 254, 272, 286, 300, 301, 316, 336, 354, 359, 379, 384, 393, 399, 412, 429, 449, 457, 476, 482, 497, 520, 530, 540, 549, 603, 632]}, "dispersion_cm-1": {"(ζ, 0, 0)": {"ζ = 0": [0, 0, 0, 12, 113, 137, 141, 144, 152, 161, 208, 230, 242, 261, 265, 279, 286, 326, 334, 341, 346, 349, 354, 382, 382, 395, 421, 431, 463, 501, 509, 537, 561, 586, 619, 662], "ζ = 1/2": [33, 61, 72, 117, 129, 134, 136, 140, 146, 152, 192, 238, 242, 248, 271, 281, 297, 317, 327, 330, 341, 344, 353, 372, 379, 409, 424, 436, 465, 489, 520, 544, 564, 592, 629, 664], "ζ = 1": [47, 90, 116, 120, 121, 127, 133, 145, 151, 154, 224, 241, 245, 253, 266, 282, 285, 307, 317, 319, 329, 334, 361, 365, 374, 409, 428, 443, 466, 496, 509, 541, 562, 594, 630, 664]}, "(0, ζ, 0)": {"ζ = 0": [0, 0, 0, 26, 117, 137, 141, 144, 151, 161, 208, 230, 253, 257, 262, 278, 325, 329, 336, 342, 349, 351, 357, 382, 386, 405, 414, 444, 464, 506, 519, 544, 549, 584, 611, 661], "ζ = 1/12*": [-10, 30, 79, 87, 130, 136, 152, 153, 160, 166, 205, 224, 257, 258, 273, 279, 321, 326, 337, 349, 352, 355, 364, 384, 389, 404, 416, 451, 466, 503, 519, 542, 557, 581, 609, 658], "ζ = 1/2": [105, 112, 139, 147, 170, 185, 192, 192, 210, 222, 244, 268, 284, 291, 307, 326, 332, 349, 368, 377, 388, 393, 411, 417, 425, 445, 461, 474, 483, 492, 514, 526, 534, 578, 584, 635], "ζ = 1": [47, 90, 116, 120, 121, 127, 133, 145, 151, 154, 224, 241, 245, 253, 266, 282, 285, 307, 317, 319, 329, 334, 361, 365, 374, 409, 428, 443, 466, 496, 509, 541, 562, 594, 630, 664]}, "(0, 0, ζ)": {"ζ = 0": [0, 0, 0, 12, 113, 141, 142, 144, 160, 170, 215, 236, 242, 259, 265, 279, 309, 329, 334, 341, 346, 349, 357, 377, 382, 404, 421, 424, 456, 490, 506, 525, 570, 586, 612, 675], "ζ = 1/4*": [-30, 34, 42, 73, 113, 115, 140, 144, 158, 186, 201, 230, 242, 259, 273, 280, 306, 320, 333, 335, 348, 353, 356, 380, 386, 404, 421, 435, 460, 489, 502, 528, 573, 588, 613, 679], "ζ = 1/2": [-36, 41, 75, 84, 112, 127, 140, 144, 145, 165, 206, 229, 241, 258, 280, 281, 299, 315, 332, 332, 349, 354, 358, 377, 391, 405, 421, 452, 462, 485, 498, 532, 578, 590, 614, 683]}}, "density_of_states": {"bin_width_cm-1": 40, "percent_of_modes": [0, 1, 5, 9, 8, 6, 8, 10, 8, 9, 8, 7, 6, 5, 4, 3, 2, 0], "percent_imaginary": 0.1}, "mean_frequency_cm-1": null, "zero_point_energy_meV_per_atom": null, "vibrational_entropy_J_per_K_mol_atoms": null, "isochoric_heat_capacity_J_per_K_mol_atoms": null}, "ground_state": {"method": "r²SCAN+U", "program": "our DFT code", "energy_above_hull_meV_per_atom": 126, "magnetic_order": "ferrimagnetic"}, "notes_on_the_results": {"notes": ["There are imaginary modes at 1 of the 14 wavevectors that were calculated. The lowest calculated mode is 36i cm⁻¹ at q = (0, 0, 1/2). It has 66% of its kinetic energy on Fe and 34% on O, and moves the atoms mostly along b. O moves furthest. So the crystal would distort at 0 K, unless zero-point motion prevents it. Heat can make such a structure stable, which harmonic phonons can't show.", "The sums over the modes don't count as values, since they need every mode to be real. With every imaginary mode taken as a real one of the same size, the sums over the zone give a mean frequency of 336 cm⁻¹, a zero-point energy of 62.5 meV per atom, and at 298 K an entropy of 19.0 and a heat capacity of 19.7 J/(K·mol of atoms).", "Its d or f orbitals are ordered, and how its modes split depends on which of their states the search found.", "The remaining notes are on the crystal's structure and ground state.", "The crystal's relaxation began in space group C2/m with 12 atoms in the primitive cell, and didn't keep that symmetry."]}, "run_times": {"this_property": ["Our DFT code, r²SCAN+U single point, 421 runs (spin-polarised): from 34 s (12 atoms, 512 k-points) to 14 min (48 atoms, 128 k-points) on 16 vCPUs, summing to 28 h.", "Our DFT code, PBEsol+U single point, 4 runs (12 atoms, spin-polarised): from 9 s (60 k-points, light settings) to 17 s (80 k-points) on 4 vCPUs (AMD EPYC), summing to 51 s.", "Our DFT code, PBEsol+U single point, 2 runs (12 atoms, spin-polarised): 22 s (400 k-points) and 24 s (480 k-points) on 16 vCPUs (AMD EPYC).", "Our DFT code, PBEsol+U search for the lowest filling of the orbitals, 2 runs (12 atoms, 25 k-points, spin-polarised, light settings): 8 to 21 s each on 4 vCPUs (AMD EPYC).", "Our DFT code, PBEsol+U relaxation (12 atoms, 160 k-points, spin-polarised, 7 steps): 19 s on 16 vCPUs (AMD EPYC).", "Our DFT code, PBEsol+U single point with band energies, 2 runs (12 atoms, 400 k-points, spin-polarised): 21 s (bands at 28 k-points) and 32 s (bands at 266 k-points) on 16 vCPUs (AMD EPYC).", "Our DFT code, PBEsol+U DFPT permittivity and Born charges with their ground state (12 atoms, 225 k-points, 384-point k-mesh for the field's response in a reduced basis, spin-polarised): 5.0 min on 16 vCPUs (AMD EPYC).", "phonopy, phonon spectrum and thermal properties from given force constants (12 atoms): 6 s on 4 vCPUs (AMD EPYC).", "phonopy, phonon density of states from given force constants (12 atoms): 4 s on 4 vCPUs (AMD EPYC).", "phonopy, phonon dispersion from given force constants (12 atoms): 2 s on 4 vCPUs (AMD EPYC).", "Together these used 444 vCPU-hours."]}}